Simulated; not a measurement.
{"formula": "CaMgAg5", "space_group": "I-4m2", "property": "relaxed structure and formation energy", "method": {"name": "r²SCAN", "program": "dft", "known_error": "On alloys and other crystals with few anions or none in our tests, it missed measured formation enthalpies by 0.05 eV per atom and volumes by 1.5% on average. Its competing phases and elements may have used any of our builds. Put on one zero, their energies agreed within 0.13 meV per atom in nine of ten, but about one magnetic run in fifty ended in another state."}, "notes": ["A learned potential took the relaxation's first steps, and DFT finished it. No distortion of lower symmetry was looked for, except any that an order of spins or orbitals brings, so the crystal may be unstable against one.", "The hull is built from a list of measured and predicted phases of these elements, in the same method. Most of those were relaxed by a learned potential and then loosely by DFT, which in a few left the potential's cell as it was.", "In our tests the cohesive energies of 22 transition metals missed by 0.4 eV per atom on average, and a compound carries its elements' errors in proportion.", "The states at the Fermi level are averaged over about 0.1 eV.", "A label such as Ag1 counts that element's sites, in the structure's order.", "The formation energy is relative to fcc Ca, hcp Mg and fcc Ag.", "Our list of phases has no other structure of this formula, so none was compared."], "values": {"formation_energy_eV_per_atom": -0.201, "energy_above_hull_meV_per_atom": 2, "cohesive_energy_eV_per_atom": 2.79, "band_gap_eV": 0.0, "states_at_fermi_level_per_eV_per_atom": 0.31, "unenhanced_sommerfeld_coefficient_mJ_per_K2_per_mol_of_atoms": 0.72, "density_g_per_cm3": 7.24, "volume_Å3_per_atom": 19.77, "magnetic_order": "none", "dimensions_of_bonding": 3, "is_polar": false, "nearest_neighbours_Å": {"Mg–Ag": 2.7, "Ag–Ag": 2.8, "Ca–Ag": 3.08}, "neighbours": {"Ca": "12 Ag (4 at 3.08 and 8 at 3.35 Å)", "Mg": "10 Ag (2 at 2.70 and 8 at 2.92 Å)", "Ag1": "2 Mg at 2.70 Å and 8 Ag at 2.92 Å", "Ag2": "6 Ag (2 at 2.80 and 4 at 2.92 Å), 2 Mg at 2.92 Å and 3 Ca (1 at 3.08 and 2 at 3.35 Å)"}, "shortest_distances_of_other_pairs_Å": {"Ca–Mg": 3.82}, "lowest_mixture_of_other_formulas": [{"formula": "Ca2Ag7", "space_group": "Cmcm", "share_of_atoms": 0.643, "formation_energy_eV_per_atom": -0.218, "structure_is_from": "the Materials Project"}, {"formula": "MgAg", "space_group": "Pm-3m", "share_of_atoms": 0.2, "formation_energy_eV_per_atom": -0.211, "structure_is_from": "the Materials Project"}, {"formula": "Mg3Ag8", "space_group": "C2/m", "share_of_atoms": 0.157, "formation_energy_eV_per_atom": -0.133, "structure_is_from": "Alexandria"}], "energy_above_that_mixture_meV_per_atom": 2}, "structure": {"cell": {"a": 7.154, "c": 5.408}, "sites": [["Ca", "2a", 0, 0, 0], ["Mg", "2c", 0, 0.5, 0.25], ["Ag", "2d", 0, 0.5, 0.75], ["Ag", "8g", 0.3045, 0.3045, 0]], "relaxed_in": "r²SCAN", "before_relaxation": {"source": "a calculated one, made by putting other elements into a structure from the Materials Project or the Crystallography Open Database and relaxing it with the learned potential PET-OMat", "space_group": "I-4m2", "cell": {"a": 7.231, "c": 5.461}, "sites": [["Ca", "2a", 0, 0, 0], ["Mg", "2c", 0, 0.5, 0.25], ["Ag", "2d", 0, 0.5, 0.75], ["Ag", "8g", 0.3043, 0.3043, 0]]}}, "notes_on_the_results": {"notes": ["No lower state came from starting with parallel spins."]}, "run_times": {"relaxation_and_ground_state": ["r²SCAN single point, 5 runs (7 atoms): from 10 s (256 k-points, light settings) to 20 s (9×9×9 k-mesh) on 4 vCPUs (AMD EPYC), summing to 73 s.", "r²SCAN relaxation (7 atoms, 7×7×7 k-mesh, 5 steps): 21 s on 4 vCPUs (AMD EPYC).", "r²SCAN relaxation (7 atoms, 9×9×9 k-mesh, 4 steps): 12 s on 16 vCPUs (AMD EPYC).", "r²SCAN single point with band energies (7 atoms, 320 k-points, bands at 150 k-points): 33 s on 4 vCPUs (AMD EPYC).", "Together these used 12 vCPU-minutes."]}}